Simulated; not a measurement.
{"formula": "BaYAgSe2S", "space_group": "Cmcm", "property": "phonon spectrum", "method": {"name": "harmonic phonons by finite displacements in r²SCAN+rVV10", "program": "The DFT code for the forces and phonopy 4.13 for the interpolation, with our own scripts for the force constants and sums", "known_error": "In our tests of r²SCAN on insulators without moments, the highest optical frequency at Γ, without any longitudinal shift, was typically 1.3% from the measured one (91 crystals) and the entropy at 298 K 1.2% (62), with nine in ten within about 6 and 4%, but one soft polar mode was 30% too low."}, "notes": ["The force constants are from frozen waves at 6 distinct wavevectors, on a superlattice that is at least 8 Å across.", "The LO–TO splitting is from Born charges and ε∞ found by perturbation theory with r²SCAN.", "The optical frequencies at Γ are without the shift of the longitudinal modes.", "On a superlattice under 10 Å across the displacements may be off by 5% or more, since it has few of the long waves on which they rest.", "The sums over the modes are given whether or not the crystal survives to each temperature, and leave out anharmonicity and thermal expansion.", "An instability between the calculated wavevectors could be missed, as could a weak one to a uniform strain.", "The Debye temperature is that of a Debye spectrum with the same mean frequency, and can lie far from the usual one, which rests on the sound waves.", "The dispersion's lines are in the reciprocal axes of the conventional cell, and run from Γ up to the wave that doubles the primitive cell. A point with * is interpolated, which is least sure for the lowest branches, and can make a real mode imaginary. At ζ = 0 the longitudinal modes have their shift for that direction. On a superlattice under 10 Å across, a low mode with * can be off by half or more, as one was in our test of HfVGe.", "Wavevectors q are in the reciprocal axes of the conventional cell. After ≡ comes the shortest equivalent one.", "The remaining notes are on the crystal's structure and ground state.", "r²SCAN+rVV10 puts Cu's and Ag's filled d levels too high, so such a compound's gap is typically 0.6 to 1.1 eV too narrow, and can close."], "structure": {"cell": {"a": 4.218, "b": 13.945, "c": 10.44}, "sites": [["Ag", "4c", 0, 0.4714, 0.25], ["Ba", "4c", 0, 0.7413, 0.25], ["Y", "4a", 0, 0, 0], ["Se", "8f", 0, 0.361, 0.0488], ["S", "4c", 0, 0.0733, 0.25]], "relaxed_in": "r²SCAN+rVV10", "starting_structure": "a calculated one from the Open Quantum Materials Database"}, "values": {"has_imaginary_modes": false, "highest_frequency_cm-1": 286, "optical_frequencies_at_gamma_cm-1": [55, 61, 61, 64, 67, 74, 74, 83, 85, 86, 88, 92, 102, 103, 118, 122, 134, 134, 138, 142, 148, 154, 178, 182, 185, 186, 195, 216, 239, 239, 254, 255, 256], "highest_longitudinal_frequency_at_gamma_cm-1": 279, "frequencies_at_zone_boundary_cm-1": {"q = (0, 0, 1/2)": [34, 34, 35, 35, 59, 59, 67, 67, 72, 72, 79, 79, 94, 94, 98, 98, 120, 120, 121, 121, 136, 136, 141, 141, 181, 181, 182, 182, 190, 190, 238, 238, 255, 255, 260, 260], "q = (1, 0, 0) ≡ (0, 1, 0)": [43, 49, 52, 55, 55, 58, 61, 64, 70, 74, 75, 81, 82, 92, 97, 102, 102, 114, 118, 135, 136, 139, 145, 156, 157, 172, 176, 187, 192, 199, 219, 246, 251, 254, 256, 260], "q = (1, 0, 1/2) ≡ (0, 1, 1/2)": [49, 49, 53, 53, 61, 61, 61, 61, 72, 72, 79, 79, 88, 88, 93, 93, 116, 116, 125, 125, 138, 138, 143, 143, 169, 169, 176, 176, 200, 200, 237, 237, 255, 255, 257, 257], "q = (1/2, 1/2, 0)": [58, 61, 61, 67, 68, 72, 77, 78, 81, 83, 89, 91, 99, 99, 109, 114, 118, 121, 126, 137, 140, 142, 147, 153, 153, 172, 175, 180, 185, 191, 207, 237, 238, 244, 281, 286], "q = (1/2, 1/2, 1/2)": [58, 58, 68, 68, 71, 71, 75, 75, 81, 81, 91, 91, 102, 102, 116, 116, 122, 122, 131, 131, 140, 140, 142, 142, 164, 164, 176, 176, 190, 190, 229, 229, 238, 238, 283, 283]}, "dispersion_cm-1": {"(ζ, 0, 0)": {"ζ = 0": [0, 0, 0, 55, 61, 61, 64, 68, 74, 74, 85, 85, 86, 88, 92, 102, 103, 118, 122, 134, 134, 142, 148, 154, 178, 182, 185, 186, 189, 195, 216, 239, 239, 254, 255, 279], "ζ = 1/2*": [59, 60, 64, 65, 68, 73, 77, 78, 78, 84, 89, 91, 99, 100, 106, 114, 118, 123, 126, 137, 140, 142, 146, 153, 154, 172, 175, 180, 185, 191, 207, 237, 238, 244, 281, 286], "ζ = 1": [43, 49, 52, 55, 55, 58, 61, 64, 70, 74, 75, 81, 82, 92, 97, 102, 102, 114, 118, 135, 136, 139, 145, 156, 157, 172, 176, 187, 192, 199, 219, 246, 251, 254, 256, 260]}, "(0, ζ, 0)": {"ζ = 0": [0, 0, 0, 55, 61, 61, 64, 67, 74, 74, 83, 85, 86, 88, 92, 102, 118, 122, 127, 134, 134, 138, 142, 148, 154, 178, 182, 185, 194, 199, 216, 239, 254, 255, 256, 263], "ζ = 1/2*": [25, 30, 43, 55, 57, 60, 65, 67, 70, 74, 77, 78, 82, 91, 96, 102, 116, 118, 120, 134, 135, 138, 144, 152, 156, 174, 178, 189, 192, 198, 218, 243, 253, 254, 256, 262], "ζ = 1": [43, 49, 52, 55, 55, 58, 61, 64, 70, 74, 75, 81, 82, 92, 97, 102, 102, 114, 118, 135, 136, 139, 145, 156, 157, 172, 176, 187, 192, 199, 219, 246, 251, 254, 256, 260]}, "(0, 0, ζ)": {"ζ = 0": [0, 0, 0, 55, 61, 61, 64, 67, 74, 74, 83, 85, 86, 92, 92, 103, 106, 118, 122, 134, 134, 138, 142, 148, 174, 178, 185, 186, 192, 195, 239, 239, 254, 255, 256, 263], "ζ = 1/4*": [18, 18, 34, 48, 50, 66, 67, 68, 73, 76, 76, 82, 91, 93, 95, 102, 108, 118, 121, 134, 135, 138, 138, 146, 176, 179, 184, 185, 191, 192, 238, 239, 255, 256, 257, 262], "ζ = 1/2": [34, 34, 35, 35, 59, 59, 67, 67, 72, 72, 79, 79, 94, 94, 98, 98, 120, 120, 121, 121, 136, 136, 141, 141, 181, 181, 182, 182, 190, 190, 238, 238, 255, 255, 260, 260]}}, "density_of_states": {"bin_width_cm-1": 20, "percent_of_modes": [0, 1, 7, 18, 14, 9, 10, 9, 9, 7, 1, 5, 5, 3, 2]}, "mean_frequency_cm-1": 135, "mean_frequency_by_element_cm-1": {"Ag": 92, "Ba": 83, "Y": 136, "Se": 132, "S": 233}, "debye_temperature_of_the_mean_frequency_K": 258, "widest_gap_cm-1": 7, "branch_groups": [{"branches": 30, "range_cm-1": [0, 200], "kinetic_energy_percent": {"Se": 39, "Ba": 20, "Ag": 19, "Y": 19}}, {"branches": 6, "range_cm-1": [207, 286], "kinetic_energy_percent": {"S": 88}}], "zero_point_energy_meV_per_atom": 25.1, "vibrational_free_energy_meV_per_atom": {"50 K": 24, "100 K": 19, "200 K": -6, "298 K": -41, "600 K": -194, "1000 K": -456}, "vibrational_entropy_J_per_K_mol_atoms": {"50 K": 5.6, "100 K": 15.5, "200 K": 29.9, "298 K": 39.3, "600 K": 56.3, "1000 K": 69.0}, "isochoric_heat_capacity_J_per_K_mol_atoms": {"50 K": 10.2, "100 K": 18.2, "200 K": 22.8, "298 K": 23.9, "600 K": 24.7, "1000 K": 24.8}, "isochoric_specific_heat_at_298_K_J_per_g_K": 0.274, "mean_on_site_force_constant_N_per_m": {"Ag": 70, "Ba": 62, "Y": 107, "Se": 90, "S": 108}, "rms_displacement_along_one_axis_at_298_K_Å": {"Ag": 0.116, "Ba": 0.103, "Y": 0.088, "Se": 0.094, "S": 0.093}, "rms_displacement_along_one_axis_at_0_K_Å": {"Ag": 0.045, "Ba": 0.04, "Y": 0.04, "Se": 0.043, "S": 0.051}, "rms_displacement_by_axis_at_298_K_Å": {"Ag": {"a": 0.121, "b": 0.119, "c": 0.107}, "Ba": {"a": 0.092, "b": 0.099, "c": 0.115}, "Y": {"a": 0.083, "b": 0.096, "c": 0.084}, "Se": {"a": 0.095, "b": 0.093, "c": 0.095}, "S": {"a": 0.089, "b": 0.101, "c": 0.088}}}, "ground_state": {"method": "r²SCAN+rVV10", "program": "dft", "energy_above_hull_meV_per_atom": 0, "magnetic_order": "none"}, "notes_on_the_results": {"notes": ["The zone's boundary is listed only where a wave doubles the cell. The softest mode there has 29% of its kinetic energy on Se, 27% on Ba, 24% on Ag and 14% on Y, and moves the atoms mostly along b."]}, "run_times": {"this_property": ["r²SCAN+rVV10 single point (12 atoms, 96 k-points): 28 s on 4 vCPUs (AMD EPYC).", "r²SCAN+rVV10 single point, 55 runs: from 13 s (12 atoms, 96 k-points) to 52 s (24 atoms, 48 k-points) on 16 vCPUs (AMD EPYC), summing to 29 min.", "r²SCAN DFPT permittivity and Born charges with their ground state (12 atoms, 81 k-points, further k-points of its own for the field's response): 60 s on 16 vCPUs (AMD EPYC).", "phonopy, phonon spectrum and thermal properties from given force constants (12 atoms): 5 s on 4 vCPUs (Intel Xeon).", "phonopy, phonon density of states from given force constants (12 atoms): 3 s on 4 vCPUs (Intel Xeon).", "phonopy, phonon dispersion from given force constants (12 atoms): 1 s on 4 vCPUs (Intel Xeon).", "Together these used 8.1 vCPU-hours."]}}